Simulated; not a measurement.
{"formula": "KAgCoCl5", "space_group": "C2/c", "property": "orbital make-up of the electronic states", "method": {"name": "r²SCAN+U+rVV10 (U = 2.3 eV on Co), with Löwdin's projections of the states", "program": "our DFT code", "known_error": "In our tests on eleven compounds of Cr to Ni, VASP's U, which acts on other orbitals than our DFT code's, gave the d states 1 to 9 points more of the valence edge, in one made the lowest empty state another band's, and moved the d states' centre up by up to 0.4 eV and the anion's p down by up to 0.6 in the five where those were compared, while another choice of orbitals often changes a share by 10 to 60% of itself."}, "notes": ["Our DFT code projects the states on free atoms' orbitals, made orthogonal by Löwdin's method, and our own script averages over energy, so counts and shares are approximate.", "A shell's centre is the mean energy of the middle 80% of its filled states, over all its element's atoms, and its marks are the means around their 10% and 90% points. Its count includes its share of the bonds, so a formally empty shell has one too.", "Energies are from the valence-band top, and states are counted down to −12 eV, or −17 for K 3p and Cl 3p. A shell may have gaps between its marks, so its centre is a mean and needn't be a level. Weight in a distant band can pull a mark far out, and the centre too.", "The U lowers the filled states of the shell that it acts on and raises the empty ones, so these figures depend on its size.", "The shares of the highest filled and the lowest empty state are means over any states that are degenerate with them. Those within 0.3 eV can differ, since a flatter band nearby can outweigh that state.", "The rest of the states lies in shells that aren't named, such as most elements' outer s, or in no orbital, as between the atoms. Most metals' empty p shells aren't projected on, so their neighbours' counts and shares take in part of that weight.", "The remaining notes are on the crystal's structure and ground state.", "A non-collinear magnetic order, of which none was calculated, may be lower.", "In our tests on five chlorides and bromides, the gap in r²SCAN with a U was up to 1.5 eV too narrow.", "r²SCAN+U+rVV10 can choose the wrong magnetic order, or give one to a crystal that really has none."], "caution": "The crystal's structure or ground state is in some doubt; see the notes after the results.", "structure": {"cell": {"a": 8.836, "b": 11.266, "c": 8.869, "beta": 110.76}, "sites": [["K", "4e", 0, 0.3607, 0.25], ["Ag", "4a", 0, 0, 0], ["Co", "4e", 0, 0.6966, 0.25], ["Cl", "4e", 0, 0.0802, 0.25], ["Cl", "8f", 0.1301, 0.194, 0.6156], ["Cl", "8f", 0.1718, 0.4149, 0.949]], "relaxed_in": "r²SCAN+U+rVV10 (U = 2.3 eV on Co)", "starting_structure": "a calculated one from the Alexandria database"}, "values": {"filled_shells": {"K 3p": {"electrons_per_atom": 6.0, "centre_eV": -11.85, "lower_mark_eV": -11.9, "upper_mark_eV": -11.8}, "Ag 4d": {"electrons_per_atom": 9.5, "centre_eV": -3.24, "lower_mark_eV": -4.8, "upper_mark_eV": -1.2}, "Co 3d": {"electrons_per_atom": 7.2, "centre_eV": -3.11, "lower_mark_eV": -5.0, "upper_mark_eV": -0.7}, "Cl 3p": {"electrons_per_atom": 5.6, "centre_eV": -2.19, "lower_mark_eV": -4.4, "upper_mark_eV": -0.7}}, "shares_within_0.3_eV_of_the_valence_band_top_percent": {"Cl 3p": 62, "Ag 4d": 20, "Co 3d": 16, "the rest": 2}, "shares_within_0.3_eV_of_the_conduction_band_bottom_percent": {"Cl 3p": 60, "Ag 4d": 34, "Co 3d": 2, "the rest": 4}, "shares_of_the_highest_filled_state_percent": {"Cl 3p": 64, "Ag 4d": 23, "Co 3d": 11, "the rest": 2}, "shares_of_the_lowest_empty_state_percent": {"Cl 3p": 59, "Ag 4d": 34, "Co 3d": 4, "the rest": 3}}, "ground_state": {"method": "r²SCAN+U+rVV10", "program": "our DFT code", "energy_above_hull_meV_per_atom": 50, "magnetic_order": "antiferromagnetic", "kind_of_order_is_decided_in_this_method": false}, "notes_on_the_results": {"notes": ["The highest energy at which K 3p holds most of the states is −11.80 eV, and the next band begins 5.90 eV above that.", "The remaining notes are on the crystal's structure and ground state.", "The magnetic order is undecided, since the lowest states are too close to rank with confidence.", "The electrons with a U may settle in several states, and this is the lowest that a search found in this cell."]}, "run_times": {"this_property": ["Our DFT code, r²SCAN+U+rVV10 single point with density of states (32 atoms, 48 k-points, 245-point k-mesh for the density of states, spin-polarised): 23 min on 16 vCPUs (Intel Xeon)."]}}